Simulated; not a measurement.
{"fragment": "Al(CH3)3Cl", "formula": "AlC3H9Cl", "face": "θ-CuAl₂(001)", "about": "Part of a network of reactions for the thermal atomic layer deposition of CuAl2 on itself. The slab was cut from the crystal at rev-vdW-DF2's lattice (a = 6.044, c = 4.870 Å), and is 7.1 Å thick, with its lowest 55% of atoms held and Al outermost. In rev-vdW-DF2 it had the lowest surface energy of 29 endings of 9 low-index faces that aren't polar, each in its smallest cell, at chemical potentials midway between those of the film's equilibria with its two neighbouring solids. In rev-vdW-DF2's tests of this slab with Cl, CO and an adatom, a finer k-mesh than the energies' moved an energy of adsorption by up to 0.07 eV (5.8%), a wider cell (where the site was the same) by 0.02 eV (1.8%), and more held layers by 0.10 eV (8.0%), where the percentages are of those energies' mean size. The film is taken to be this form of the crystal, though it may grow in another, or be amorphous.", "method": "Plane-wave PAW DFT. rev-vdW-DF2 made the structures and vibrations, from starts that learned potentials proposed, and r²SCAN+rVV10, optB88-vdW and RPBE are single points on those structures. optB88-vdW is close kin to rev-vdW-DF2, so their agreement shows little, and RPBE has no dispersion, so it binds large fragments too weakly. A star marks what is adsorbed. Each fragment is alone in its cell on a clean face, where a film that grows is crowded and rough. Energies are electronic, with no zero-point energy unless they say so. The slab is Al64Cu24, with its lowest 48 atoms held, in a cell of 1.46 nm² by 27.5 Å, with a dipole correction. Its k-mesh is 3×3 for structures and 3×3 for energies, which are extrapolated from a Gaussian smearing of 0.2 eV. Each energy had a search for lower electronic states. rev-vdW-DF2's also tested for a magnet, and the other methods have spin only where it found one. Free molecules and solids were relaxed in rev-vdW-DF2 too, in cells and meshes of their own, and each method has one cutoff for them and the slab. Atoms count as bonded within 1.22 times the sum of their covalent radii plus 0.1 Å, and hollows of different stacking aren't told apart. Wavenumbers are with the slab held still, so by the reduced mass the stretch of a bond to one of its atoms is too low, by up to about half where that atom is much the lighter.", "search": "The learned potential PET-MAD relaxed 112 starts, which were made by docking it at random sites. It then tried 96 changes to the lowest. Another learned potential relaxed 144 more starts. DFT relaxed 6 of the proposed structures.", "known_errors": ["Against 9 binding energies of H, O and small molecules on Ru, Rh and Ir, derived from measurements, the mean absolute error was 0.33 eV (29% of the mean size) in rev-vdW-DF2, 0.49 (43%) in r²SCAN+rVV10, 0.33 (29%) in optB88-vdW and 0.29 (25%) in RPBE. In rev-vdW-DF2, all of them were too strong. RPBE's error is mostly that of NH₃ and two alkanes, which it binds too weakly or not at all. In rev-vdW-DF2, 7 differences between them of over 0.2 eV (0.61 on average) were 25% off, and 100% had the right sign. So rev-vdW-DF2 missed our pass mark (0.2 eV and 25%, with differences under 50% off and 85% right in sign). Trends between faces are barely tested. No measured case had a halogen, a precursor or a large ligand, or was on Mo or a compound.", "In all 26 whole reactions that were checked against tabulated enthalpies (of metal halides, carbonyls and RuO₄), all four methods put the way from the gaseous precursor to the film too far uphill, by a mean 1.6 to 1.9 eV a molecule (47% to 57% of the mean size). Their spread doesn't show this error, and how it's shared among the steps is unknown.", "A random 75 early fragments were searched again, about three times as hard and from another seed. In rev-vdW-DF2 that found a state over 0.1 eV lower (3% of a mean formation energy) in 6 of them, by at most 0.8 eV. The larger ones among them had had about 50 to 65 starts on PET-MAD, where later ones have 112."], "first_starts_that_became_something_else_on_PET-MAD": {"Al(CH3)2Cl* + CH3*": 36, "Al(CH3)3* + Cl*": 9}, "formation_energy_eV": {"reaction": "Al(solid) + 3 CH4(g) + HCl(g) → Al(CH3)3Cl* + 2 H2(g)", "rev-vdW-DF2": -0.45, "r²SCAN+rVV10": -0.42, "optB88-vdW": -0.81, "RPBE": 0.58, "range": "1.39 eV, 246% of their mean size (0.39 eV without RPBE)", "signs": "differ, but only by RPBE's"}, "in_rev-vdW-DF2": {"bonded": "C to 1 Al; Cl to 1 Al", "bonds_to_the_slab_Å": {"C2–Al(s)": [2.46], "Cl14–Al(s)": [2.35]}, "own_bonds_Å": {"Al1–C2": 2.04, "Al1–C6": 1.96, "Al1–C10": 1.97, "Al1–Cl14": 2.42}, "bader_charge_e": -0.91, "bader_charges_e": {"Al1": 2.29, "C2": -0.77, "C6": -0.7, "C10": -0.7, "Cl14": -0.88}, "work_function_eV": {"clean": 4.06, "with_it": 4.4}, "largest_move_of_a_slab_atom_Å": 0.33, "poses_and_their_eV_above_it_on_the_structures_mesh": [["C to 1 Al; Cl to 1 Al", 0.0], ["Cl to 1 Al", 0.06]], "structure_Å": "Al1 0.00 0.00 3.95; C2 -0.84 -1.28 2.59; H3 -1.80 -0.81 2.34; H4 -0.95 -2.33 2.90; H5 -0.02 -1.15 1.85; C6 -1.09 0.39 5.53; H7 -2.14 0.57 5.28; H8 -0.72 1.28 6.07; H9 -1.06 -0.45 6.25; C10 1.96 -0.15 3.98; H11 2.29 -1.07 4.50; H12 2.40 -0.19 2.97; H13 2.44 0.70 4.50; Cl14 -0.40 1.95 2.56; Al(s) -1.21 -1.69 0.20; Al(s) -0.15 1.46 0.27"}, "doubts": ["Some of these results are doubtful; see the notes after them."], "notes_on_the_results": {"doubts": ["In DFT 2 of its 6 starts didn't stay whole, and the lowest of those became Al(CH3)2Cl* + CH3*, so this minimum may be a high and short-lived one, whose energy is no guide to how strongly the face binds it."]}, "run_times": ["a search for a fragment's poses with the learned potential PET-MAD (102 atoms): 1,067 s on 16 vCPUs (AMD EPYC).", "relaxations with a learned potential, and not DFT (102 atoms): 17 s on one shared H100.", "rev-vdW-DF2 relaxation of a slab, 7 runs (88 to 102 atoms): 45 to 606 s each on 16 vCPUs (AMD EPYC).", "rev-vdW-DF2 single point on a slab, with a search for lower electronic states, 3 runs (88 to 102 atoms): 40 to 367 s each on 16 vCPUs (AMD EPYC).", "r²SCAN+rVV10 single point on a slab, with a search for lower electronic states, 2 runs (88 to 102 atoms): 124 to 241 s each on 16 vCPUs (AMD EPYC).", "optB88-vdW single point on a slab, with a search for lower electronic states, 2 runs (88 to 102 atoms): 51 to 56 s each on 16 vCPUs (AMD EPYC).", "RPBE single point on a slab, with a search for lower electronic states, 2 runs (88 to 102 atoms): 32 to 70 s each on 16 vCPUs (AMD EPYC).", "rev-vdW-DF2 force constants of an adsorbate by finite differences in the DFT code, 3 runs (102 atoms): 865 to 1,087 s each on 16 vCPUs (AMD EPYC)."]}